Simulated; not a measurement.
{"property": "formation energy and charge levels of a defect in a 2D semiconductor or insulator", "host": "monolayer GaSe (GaSe type)", "formula": "GaSe", "defect": "a vacancy on a site of Se", "symbol": "v_Se", "series": ["Atoms on a site of Se, in monolayer GaSe, with what is put in changing", "Monolayers with a vacancy on the site of an anion, with the host changing"], "method": "Plane-wave PAW DFT in our DFT code, on a free-standing monolayer that repeats only in its plane, with no symmetry and no vibrations. r²SCAN+rVV10 made 64 rough relaxations in a cell of 48 sites at one k-point, from different sites, remade bonds, random moves and net spins, and from the lowest neutral shapes among 120 relaxations in the learned potential PET-MAD and in another. r²SCAN+rVV10 relaxed the lowest few at each charge in the main cell of 144 sites at Γ, and HSE06, which has no dispersion here, relaxed the lowest few of those, and each charge's shape at the next. r²SCAN+rVV10 also tried HSE06's lowest. rev-vdW-DF2 relaxed only r²SCAN+rVV10's lowest, or failing that HSE06's. Each of these three functionals has its own lattice, which is held. Forces were brought under 0.025 eV/Å. The charges from −2 to +2 were tried. The screened hybrid is a single point on HSE06's structure. It is r²SCAN with a share of exact exchange that follows the sheet's calculated screening, from 13% at short range to 100% at long range. Spin–orbit coupling is only in the values that name it, which are single points with any moment along the normal. Each listed charge's lowest state in the main cell was tested by our DFT code's search for lower electronic states. A charged cell is corrected to a lone defect by our own form of the dielectric-slab correction (after Komsa and others, Phys. Rev. X 4, 031044), with r²SCAN+rVV10's static polarisabilities and the far atoms' potentials.", "lab_check_and_known_error": "This kind missed its lab check for levels, sites and ionisation energies, and passed it for the type of doping. The levels were measured by tunnelling in Mo and W dichalcogenides on substrates, while these sheets are free, and are themselves uncertain by 0.1 to 0.35 eV. With spin–orbit shifts added, HSE06's one-electron levels missed 21 measured depths by 0.30 eV on average (14% of the gap, against a mark of 10%), mostly by being shallower, and ordered 87% of clearly different pairs rightly. Its charge transition levels missed 12 by 0.29 eV (15%), the screened hybrid's by 0.27 (14%), and both ordered only 55% rightly. HSE06 had the measured type of doping in 24 of 26 cases, and the site, shape or spin in 10 of 14, some of them measured on thicker crystals, and two hosts' ionisation energies missed by 3% on average. Before doubtful measurements were set aside those were 25 of 29, 10 of 15 and, for three hosts, 6%. No formation energy was checked against a measurement. In r²SCAN+rVV10, and mostly in Mo and W dichalcogenides, a cell about twice as large moved formation energies and levels by 0.02 eV on average (under 1% of the mean energy or gap), though a shallow carrier's can move by 0.2. In that functional VASP repeated 49 formation energies to 0.02 eV on average (0.7% of their mean size), and 99 levels to under 0.01 eV (0.3% of the gap). In 59 cases from across this kind, a search with three times the starts found an HSE06 state that was over 0.1 eV lower (4% of a typical gap) at 10 of 195 charges, by up to 0.85 eV, though at none in a Mo or W dichalcogenide.", "definitions": "A defect counts as named while its guests stay near their sites and no other atom leaves its own by most of a bond. Other defects of the same atoms, such as swaps, weren't searched in full. Charge transition levels are thermodynamic, between the lowest shapes and spins found at each charge, and include the weakly screened energy of charging a sheet in vacuum. Of the band gaps, only the screened hybrid's and G₀W₀'s have that energy too, so a level just beyond another method's edge (a negative depth) can be inside a free sheet's gap. The screened hybrid's depths can be a few tenths of an eV too large, as its gap is mostly wider than G₀W₀'s and lacks spin–orbit coupling. A substrate or a dielectric would narrow the gap, and make donors and acceptors shallower. A carrier spreads over the cell if its mean weight on the outer half of the atoms is over 60% of that on all. A charge that is only such a carrier isn't counted, and a method that doesn't hold a charge has no value for its levels. A defect that is positive at mid-gap acts as a donor, and one that is negative as an acceptor, while a neutral one may still be a deep trap. There two charges are given where a level lies within 0.1 eV, and a neutral defect's spread carrier counts as given up. The screening length is 2π times the in-plane polarisability. One-electron levels are Kohn–Sham eigenvalues above that method's valence band, aligned by the far atoms with no charge correction. They're among the ten bands on either side of the last filled one, less those that spread over the cell. Without spin or spin–orbit coupling each holds two electrons. HSE06's solid reservoirs have r²SCAN+rVV10's cells, which are scaled to its own minimum unless they hold layers, chains or molecules. In a limit that is rich in one of the host's elements, the monolayer sets the other's, and no further compound is considered. A method in which the monolayer is unstable against its elements has no such limits. Heights count from the bent sheet, and nearest atoms are in Å from the defect's middle, with z along the normal. Moments are Hirshfeld's. A small v is a vacancy.", "notes": ["In HSE06 the charge +2 is stable over less than 0.15 eV, which is within the method's error."], "host_values": {"lattice_constants_Å": {"HSE06": [3.776], "r²SCAN+rVV10": [3.751], "rev-vdW-DF2": [3.793]}, "bonds_in_HSE06_Å": {"Ga–Ga": [2.46], "Ga–Se": [2.47]}, "band_gap_eV": {"HSE06": 2.85, "screened hybrid": 3.74, "r²SCAN+rVV10": 2.59, "rev-vdW-DF2": 1.86, "r²SCAN+rVV10 with spin–orbit coupling": 2.57, "G₀W₀ from r²SCAN, on HSE06's structure": 3.68}, "valence_band_from_the_vacuum_eV": {"HSE06": -6.31, "screened hybrid": -6.79, "r²SCAN+rVV10": -6.08, "rev-vdW-DF2": -6.02, "r²SCAN+rVV10 with spin–orbit coupling": -6.06}, "static_screening_length_in_r²SCAN+rVV10_Å": 37.5, "carriers_trapped_by_the_perfect_sheet": {"about": "In the same cells and methods, the sheet with no defect was searched for a pair of holes or of electrons that traps itself, from joined atoms and broken bonds, and in HSE06 for a single carrier, from a few distortions. A positive depth means that they are lower trapped than in the band, and a negative one that the state is metastable. No barrier to trapping was calculated, and none of this was checked against a measurement.", "states": [{"carriers": "two electrons", "structure_in_HSE06": "One Ga lies 0.44 Å inwards and 0.91 Å sideways from a site of Ga, with 2 Ga at 2.42 and 2.65 Å and 2 Se at 2.49 Å. From it, that site's other neighbours are 1 Se at 3.48 Å. One Ga lies 0.45 Å inwards and 0.92 Å sideways from a site of Ga, with 2 Ga at 2.42 and 2.65 Å and 2 Se at 2.48 and 2.50 Å. From it, that site's other neighbours are 1 Se at 3.50 Å. Those two sites are 4.51 Å apart.", "transition": "(0/-2)", "below_the_conduction_band_eV": {"HSE06": -0.55, "screened hybrid": -0.11, "r²SCAN+rVV10": -0.57}}, {"carriers": "a hole", "structure_in_HSE06": "No bond is made or broken. The largest moment is 0.08 μB, on Se.", "transition": "(+1/0)", "above_the_valence_band_eV": {"HSE06": -0.27, "screened hybrid": 0.17}}, {"carriers": "two holes", "structure_in_HSE06": "Of the host's atoms, these have drawn apart: Ga–Ga from 2.46 to 4.26 Å.", "transition": "(+2/0)", "above_the_valence_band_eV": {"HSE06": -0.57, "screened hybrid": -0.21, "r²SCAN+rVV10": -0.91}}]}, "formation_energy_eV_per_formula_unit": {"HSE06": -1.42, "r²SCAN+rVV10": -1.26, "rev-vdW-DF2": -1.06}}, "formation_energy_when_neutral_eV": {"from solid Se (P3_121)": {"HSE06": 3.01, "r²SCAN+rVV10": 2.93, "rev-vdW-DF2": 2.48}, "Ga-rich": {"HSE06": 1.59, "r²SCAN+rVV10": 1.67, "rev-vdW-DF2": 1.42}, "Se-rich": {"HSE06": 3.01, "r²SCAN+rVV10": 2.93, "rev-vdW-DF2": 2.48}}, "charge_with_the_Fermi_level_at_mid_gap": {"HSE06": "0", "screened hybrid": "0", "r²SCAN+rVV10": "0", "rev-vdW-DF2": "0"}, "charges_stable_within_the_gap": {"HSE06": [2, 1, 0, -1], "screened hybrid": [2, 1, 0, -1, -2]}, "charge_transition_levels": [{"transition": "(+2/+1)", "from_the_vacuum_eV": {"HSE06": -6.22, "screened hybrid": -6.34, "r²SCAN+rVV10": -6.42, "rev-vdW-DF2": -6.43, "r²SCAN+rVV10 with spin–orbit coupling": -6.42}, "above_the_valence_band_eV": {"HSE06": 0.09, "screened hybrid": 0.45, "r²SCAN+rVV10": -0.34, "rev-vdW-DF2": -0.42, "r²SCAN+rVV10 with spin–orbit coupling": -0.36}, "below_the_conduction_band_eV": {"HSE06": 2.76, "screened hybrid": 3.29, "r²SCAN+rVV10": 2.93, "rev-vdW-DF2": 2.28, "r²SCAN+rVV10 with spin–orbit coupling": 2.93}}, {"transition": "(+1/0)", "from_the_vacuum_eV": {"HSE06": -5.9, "screened hybrid": -5.93, "r²SCAN+rVV10": -5.99, "rev-vdW-DF2": -6.02, "r²SCAN+rVV10 with spin–orbit coupling": -5.99}, "above_the_valence_band_eV": {"HSE06": 0.41, "screened hybrid": 0.87, "r²SCAN+rVV10": 0.09, "rev-vdW-DF2": 0.0, "r²SCAN+rVV10 with spin–orbit coupling": 0.07}, "below_the_conduction_band_eV": {"HSE06": 2.44, "screened hybrid": 2.87, "r²SCAN+rVV10": 2.5, "rev-vdW-DF2": 1.87, "r²SCAN+rVV10 with spin–orbit coupling": 2.5}}, {"transition": "(0/-1)", "from_the_vacuum_eV": {"HSE06": -4.09, "screened hybrid": -4.21, "r²SCAN+rVV10": -4.14, "rev-vdW-DF2": -4.25, "r²SCAN+rVV10 with spin–orbit coupling": -4.14}, "above_the_valence_band_eV": {"HSE06": 2.22, "screened hybrid": 2.59, "r²SCAN+rVV10": 1.94, "rev-vdW-DF2": 1.77, "r²SCAN+rVV10 with spin–orbit coupling": 1.92}, "below_the_conduction_band_eV": {"HSE06": 0.62, "screened hybrid": 1.15, "r²SCAN+rVV10": 0.65, "rev-vdW-DF2": 0.09, "r²SCAN+rVV10 with spin–orbit coupling": 0.65}}, {"transition": "(-1/-2)", "from_the_vacuum_eV": {"HSE06": -3.45, "screened hybrid": -3.51, "r²SCAN+rVV10": -3.41, "rev-vdW-DF2": -3.6, "r²SCAN+rVV10 with spin–orbit coupling": -3.41}, "above_the_valence_band_eV": {"HSE06": 2.86, "screened hybrid": 3.29, "r²SCAN+rVV10": 2.67, "rev-vdW-DF2": 2.41, "r²SCAN+rVV10 with spin–orbit coupling": 2.65}, "below_the_conduction_band_eV": {"HSE06": -0.01, "screened hybrid": 0.45, "r²SCAN+rVV10": -0.08, "rev-vdW-DF2": -0.55, "r²SCAN+rVV10 with spin–orbit coupling": -0.08}}], "agreement_of_the_methods": "HSE06, r²SCAN+rVV10 and rev-vdW-DF2 agree on the sign of the formation energy from the elements, and span 0.53 eV, or 18% of the largest. HSE06, screened hybrid, r²SCAN+rVV10 and rev-vdW-DF2 agree on its charge at mid-gap. From the vacuum, the 4 functionals' (+2/+1) levels span 0.21 eV, or 7% of HSE06's gap. From the vacuum, the 4 functionals' (+1/0) levels span 0.12 eV, or 4% of HSE06's gap. From the vacuum, the 4 functionals' (0/-1) levels span 0.16 eV, or 6% of HSE06's gap. From the vacuum, the 4 functionals' (-1/-2) levels span 0.19 eV, or 7% of HSE06's gap.", "states": [{"charge": 2, "method": "HSE06", "net_spin_μB": 0, "structure": "A site of Se is empty, and around it Ga–Ga is 4.61 Å, against 3.78 Å in the perfect sheet.", "one_electron_levels_in_the_gap_eV": {"HSE06": ["1.54: empty, 74% on Ga, 26% on Se", "2.40 (×2): empty, 72% on Ga, 28% on Se", "2.66: empty, 53% on Se, 47% on Ga"], "r²SCAN+rVV10 with spin–orbit coupling": ["1.02 (×2): empty", "1.95 (×4): empty", "2.32 (×2): empty", "2.47 (×4): empty"]}, "charge_correction_eV": 2.9, "nearest_atoms": ["Ga 0.00 -2.66 1.03", "Ga -2.31 1.33 1.03", "Ga 2.31 1.33 1.03", "Se 1.88 3.26 2.37", "Se 3.77 0.00 2.38", "Se -1.88 -3.26 2.38", "Se -3.77 0.00 2.38", "Se -1.88 3.26 2.38", "Se 1.89 -3.26 2.38"]}, {"charge": 1, "method": "HSE06", "net_spin_μB": 1, "structure": "A site of Se is empty, and around it Ga–Ga is 3.85 and 3.88 (×2) Å, against 3.78 Å in the perfect sheet.", "largest_moments_μB": ["Ga 0.19", "Ga 0.19", "Ga 0.18"], "one_electron_levels_in_the_gap_eV": {"HSE06": ["0.56: up, filled, 69% on Ga, 31% on Se", "2.32 (×2): up, empty, 68% on Ga, 32% on Se", "1.38: down, empty, 73% on Ga, 27% on Se", "2.67 (×2): down, empty, 66% on Ga, 34% on Se"], "r²SCAN+rVV10 with spin–orbit coupling": ["0.28: filled", "0.84: empty", "1.90 (×2): empty", "2.15 (×2): empty"]}, "charge_correction_eV": 0.73, "nearest_atoms": ["Ga 1.93 1.11 1.05", "Ga 0.01 -2.23 1.05", "Ga -1.95 1.13 1.04", "Se 1.85 3.19 2.31", "Se -1.84 -3.20 2.31", "Se 1.85 -3.20 2.32", "Se 3.70 0.00 2.32", "Se -1.85 3.20 2.32", "Se -3.70 0.01 2.32"]}, {"charge": 0, "method": "HSE06", "net_spin_μB": 0, "structure": "A site of Se is empty, and around it Ga–Ga is 3.14 and 3.19 (×2) Å, against 3.78 Å in the perfect sheet.", "one_electron_levels_in_the_gap_eV": {"HSE06": ["0.36: filled, 58% on Ga, 42% on Se", "2.36: empty, 65% on Ga, 35% on Se", "2.40: empty, 65% on Ga, 35% on Se"], "r²SCAN+rVV10 with spin–orbit coupling": ["0.25 (×2): filled", "1.93 (×2): empty", "1.98 (×2): empty"]}, "nearest_atoms": ["Ga 1.58 0.90 1.08", "Ga 0.01 -1.82 1.08", "Ga -1.61 0.93 1.08", "Se 1.81 3.11 2.27", "Se -1.79 -3.12 2.27", "Se 3.61 0.01 2.27", "Se 1.80 -3.13 2.27", "Se -3.61 0.01 2.27", "Se -1.82 3.12 2.27"]}, {"charge": -1, "method": "HSE06", "net_spin_μB": 1, "structure": "A site of Se is empty, and around it Ga–Ga is 2.76 (×2) and 3.49 Å, against 3.78 Å in the perfect sheet. Of the host's atoms, these have drawn together: Ga–Ga from 3.78 to 2.76 Å and Ga–Ga from 3.78 to 2.77 Å.", "largest_moments_μB": ["Ga 0.18", "Ga 0.18", "Ga 0.10", "Ga 0.07", "Ga 0.06"], "one_electron_levels_in_the_gap_eV": {"HSE06": ["0.07: up, filled, 65% on Se, 35% on Ga", "0.11: up, filled, 64% on Se, 36% on Ga", "0.35: up, filled, 51% on Ga, 48% on Se", "1.46: up, filled, 64% on Ga, 36% on Se", "0.08: down, filled, 65% on Se, 35% on Ga", "0.14: down, filled, 64% on Se, 36% on Ga", "0.48: down, filled, 57% on Ga, 43% on Se", "2.23: down, empty, 66% on Ga, 34% on Se"], "r²SCAN+rVV10 with spin–orbit coupling": ["0.07 (×2): filled", "0.12 (×2): filled", "0.32: filled", "0.40: filled", "1.33: filled", "1.86: empty", "2.48: empty", "2.55: empty"]}, "charge_correction_eV": 0.73, "nearest_atoms": ["Ga 1.20 0.69 1.17", "Ga 0.22 -1.89 1.12", "Ga -1.53 1.13 1.12", "Se 1.76 3.08 2.30", "Se 3.56 -0.02 2.30", "Se -1.73 -3.11 2.25", "Se -3.56 0.06 2.25", "Se -1.89 3.28 2.33", "Se 1.90 -3.28 2.33"]}, {"charge": -2, "method": "HSE06", "net_spin_μB": 0, "structure": "One Ga lies 1.19 Å sideways from a site of Ga, with 3 Ga at 2.49 and 2.53 (×2) Å. From it, that site's other neighbours are 2 Se at 3.03 and 3.06 Å. A site of Se is empty, and around it Ga–Ga is 3.70 Å, against 3.78 Å in the perfect sheet. Those two sites are 2.46 Å apart.", "Bader_charges_e": ["Ga +0.33"], "one_electron_levels_in_the_gap_eV": {"HSE06": ["0.20: filled, 66% on Se, 34% on Ga", "0.25: filled, 63% on Se, 37% on Ga", "0.56: filled, 52% on Ga, 48% on Se", "1.45: filled, 64% on Ga, 36% on Se"], "r²SCAN+rVV10 with spin–orbit coupling": ["0.21 (×2): filled", "0.26 (×2): filled", "0.53 (×2): filled", "1.40 (×2): filled"]}, "charge_correction_eV": 2.92, "nearest_atoms": ["Ga -0.06 -0.03 1.21", "Ga -0.62 -2.49 1.18", "Ga -2.48 0.70 1.16", "Ga 0.75 0.43 -1.10", "Se 0.85 2.61 2.40", "Se 2.70 -0.57 2.41", "Se -2.65 -3.66 2.28", "Se -4.49 -0.46 2.27", "Ga 2.71 3.72 1.34", "Ga 4.59 0.48 1.35", "Ga -0.90 3.81 1.28", "Ga 2.86 -2.69 1.29", "Ga -0.92 -2.75 -1.29", "Ga -2.85 0.58 -1.31"]}], "run_times": ["r²SCAN+rVV10 single point in our DFT code (48 atoms): 17 s on 4 vCPUs (AMD EPYC).", "r²SCAN+rVV10 rough relaxations of the search, up to eight in turn, in our DFT code, 16 runs (47 atoms): 35 to 1,102 s each on 4 vCPUs (AMD EPYC, Intel Xeon).", "relaxations with a learned potential, and not DFT (47 atoms): 3 s on one shared H100.", "relaxations with the learned potential PET-MAD, and not DFT (47 atoms): 69 s on 16 vCPUs (Intel Xeon).", "r²SCAN+rVV10 single point in our DFT code, 7 runs (143 to 144 atoms): 64 to 162 s each on 16 vCPUs (AMD EPYC).", "r²SCAN+rVV10 relaxation in our DFT code, 6 runs (143 atoms): 120 to 442 s each on 16 vCPUs (AMD EPYC).", "HSE06 single point in our DFT code (144 atoms): 14 s on one H200.", "HSE06 relaxation in our DFT code, 12 runs (143 atoms): 13 to 32 s each on one H200.", "HSE06 relaxation in our DFT code (143 atoms): 25 s on one H100.", "HSE06 search for a lower electronic state in our DFT code, 4 runs (143 atoms): 38 to 57 s each on one H200.", "r²SCAN+rVV10 search for a lower electronic state in our DFT code, 5 runs (143 atoms): 271 to 381 s each on 16 vCPUs (AMD EPYC).", "screened hybrid single point in our DFT code (144 atoms): 48 s on one H200.", "screened hybrid single point with a search for a lower electronic state in our DFT code, 5 runs (143 atoms): 58 to 137 s each on one H200.", "rev-vdW-DF2 single point in our DFT code (144 atoms): 47 s on 16 vCPUs (AMD EPYC).", "rev-vdW-DF2 relaxation with a search for a lower electronic state in our DFT code, 5 runs (143 atoms): 121 to 280 s each on 16 vCPUs (AMD EPYC).", "r²SCAN+rVV10 spin–orbit single point in our DFT code (144 atoms): 16 s on one H200.", "r²SCAN+rVV10 spin–orbit single point with a search for a lower electronic state in our DFT code, 5 runs (143 atoms): 16 to 45 s each on one H200.", "HSE06 search for a lower electronic state in our DFT code (143 atoms): 43 s on one H100."]}